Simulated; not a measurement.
{"formula": "CuBe2GaTe4", "space_group": "I-42m", "property": "phonon spectrum", "method": {"name": "harmonic phonons by finite displacements in r²SCAN+rVV10", "program": "The DFT code for the forces and phonopy 4.13 for the interpolation, with our own scripts for the force constants and sums", "known_error": "In our tests of r²SCAN on insulators without moments, the highest optical frequency at Γ, without any longitudinal shift, was typically 1.3% from the measured one (91 crystals) and the entropy at 298 K 1.2% (62), with nine in ten within about 6 and 4%, but one soft polar mode was 30% too low."}, "notes": ["The force constants are from frozen waves at 4 distinct wavevectors, on a superlattice that is at least 11 Å across.", "The LO–TO splitting is from Born charges and ε∞ found by perturbation theory with r²SCAN.", "The optical frequencies at Γ are without the shift of the longitudinal modes.", "The sums over the modes are given whether or not the crystal survives to each temperature, and leave out anharmonicity and thermal expansion.", "An instability between the calculated wavevectors could be missed, as could a weak one to a uniform strain.", "The Debye temperature is that of a Debye spectrum with the same mean frequency, and can lie far from the usual one, which rests on the sound waves.", "The dispersion's lines are in the reciprocal axes of the conventional cell, and run from Γ up to the wave that doubles the primitive cell. A point with * is interpolated, which is least sure for the lowest branches, and can make a real mode imaginary. At ζ = 0 the longitudinal modes have their shift for that direction.", "Wavevectors q are in the reciprocal axes of the conventional cell.", "The values leave out spin–orbit coupling.", "The remaining notes are on the crystal's structure and ground state.", "r²SCAN+rVV10 puts Cu's and Ag's filled d levels too high, so such a compound's gap is typically 0.6 to 1.1 eV too narrow, and can close.", "With spin–orbit coupling a gap in r²SCAN+rVV10 is usually too narrow, so it needn't be nearer the real one than the gap without."], "values": {"has_imaginary_modes": false, "highest_frequency_cm-1": 482, "optical_frequencies_at_gamma_cm-1": [77, 77, 90, 95, 95, 116, 132, 146, 156, 174, 174, 185, 212, 212, 223, 374, 415, 415, 436, 436, 469], "highest_longitudinal_frequency_at_gamma_cm-1": 482, "frequencies_at_zone_boundary_cm-1": {"q = (1/2, 1/2, 0)": [51, 55, 56, 60, 61, 70, 91, 92, 127, 132, 146, 157, 174, 176, 188, 215, 217, 224, 416, 424, 428, 430, 432, 461], "q = (0, 0, 1)": [56, 56, 70, 70, 70, 75, 75, 92, 99, 115, 148, 164, 176, 176, 189, 213, 213, 229, 374, 408, 408, 460, 460, 482], "q = (1/2, 0, 1/2)": [61, 63, 69, 71, 84, 85, 103, 103, 113, 114, 137, 141, 178, 178, 183, 216, 218, 219, 404, 404, 427, 429, 442, 445]}, "dispersion_cm-1": {"(ζ, 0, 0)": {"ζ = 0": [0, 0, 0, 77, 78, 90, 95, 95, 116, 132, 146, 156, 174, 174, 185, 212, 216, 223, 374, 415, 432, 436, 442, 469], "ζ = 1/4*": [35, 40, 54, 78, 80, 88, 89, 96, 115, 129, 144, 149, 177, 177, 182, 214, 217, 221, 380, 415, 433, 437, 442, 451], "ζ = 1/2*": [62, 64, 66, 67, 89, 91, 100, 101, 108, 118, 135, 141, 177, 180, 182, 216, 218, 219, 402, 406, 432, 434, 437, 441], "ζ = 3/4*": [60, 62, 70, 75, 78, 80, 83, 96, 104, 122, 138, 152, 176, 179, 187, 215, 216, 224, 380, 416, 419, 450, 452, 460], "ζ = 1": [56, 56, 70, 70, 70, 75, 75, 92, 99, 115, 148, 164, 176, 176, 189, 213, 213, 229, 374, 408, 408, 460, 460, 482]}, "(ζ, ζ, 0)": {"ζ = 0": [0, 0, 0, 77, 78, 90, 95, 95, 116, 132, 146, 156, 174, 174, 185, 212, 216, 223, 374, 415, 432, 436, 442, 469], "ζ = 1/8*": [22, 27, 42, 78, 81, 88, 89, 94, 115, 132, 145, 152, 175, 177, 184, 212, 217, 222, 377, 415, 432, 435, 443, 460], "ζ = 1/4*": [39, 54, 71, 74, 77, 79, 83, 100, 105, 138, 143, 149, 175, 179, 183, 214, 219, 220, 392, 415, 429, 432, 445, 449], "ζ = 3/8*": [53, 60, 61, 63, 75, 75, 77, 96, 117, 137, 143, 154, 176, 176, 186, 216, 217, 222, 414, 416, 426, 429, 436, 457], "ζ = 1/2": [51, 55, 56, 60, 61, 70, 91, 92, 127, 132, 146, 157, 174, 176, 188, 215, 217, 224, 416, 424, 428, 430, 432, 461]}, "(0, 0, ζ)": {"ζ = 0": [0, 0, 0, 77, 77, 91, 95, 95, 116, 132, 146, 156, 174, 174, 188, 212, 212, 231, 374, 415, 415, 436, 436, 482], "ζ = 1/4*": [18, 18, 29, 77, 77, 88, 92, 92, 111, 136, 149, 152, 175, 175, 189, 212, 212, 230, 374, 414, 414, 440, 440, 482], "ζ = 1/2*": [35, 35, 57, 76, 76, 80, 85, 85, 102, 142, 142, 155, 175, 175, 190, 212, 212, 230, 374, 412, 412, 448, 448, 482], "ζ = 3/4*": [49, 49, 72, 73, 73, 78, 78, 83, 95, 128, 146, 162, 176, 176, 189, 213, 213, 230, 374, 409, 409, 456, 456, 482], "ζ = 1": [56, 56, 70, 70, 70, 75, 75, 92, 99, 115, 148, 164, 176, 176, 189, 213, 213, 229, 374, 408, 408, 460, 460, 482]}}, "density_of_states": {"bin_width_cm-1": 25, "percent_of_modes": [0, 2, 15, 15, 5, 11, 2, 12, 12, 0, 0, 0, 0, 0, 0, 2, 7, 13, 3, 0]}, "mean_frequency_cm-1": 203, "mean_frequency_by_element_cm-1": {"Cu": 139, "Be": 415, "Ga": 172, "Te": 121}, "debye_temperature_of_the_mean_frequency_K": 390, "widest_gap_cm-1": 143, "branch_groups": [{"branches": 12, "range_cm-1": [0, 164], "kinetic_energy_percent": {"Te": 80, "Cu": 10}}, {"branches": 3, "range_cm-1": [174, 190], "kinetic_energy_percent": {"Cu": 59, "Te": 39}}, {"branches": 3, "range_cm-1": [212, 231], "kinetic_energy_percent": {"Ga": 64, "Te": 35}}, {"branches": 6, "range_cm-1": [374, 482], "kinetic_energy_percent": {"Be": 96}}], "zero_point_energy_meV_per_atom": 37.8, "vibrational_free_energy_meV_per_atom": {"50 K": 37, "100 K": 33, "200 K": 13, "298 K": -16, "600 K": -147, "1000 K": -380}, "vibrational_entropy_J_per_K_mol_atoms": {"50 K": 4.4, "100 K": 12.2, "200 K": 24.3, "298 K": 32.9, "600 K": 49.3, "1000 K": 61.8}, "isochoric_heat_capacity_J_per_K_mol_atoms": {"50 K": 7.9, "100 K": 14.5, "200 K": 20.2, "298 K": 22.4, "600 K": 24.2, "1000 K": 24.7}, "isochoric_specific_heat_at_298_K_J_per_g_K": 0.271, "mean_on_site_force_constant_N_per_m": {"Cu": 83, "Be": 94, "Ga": 141, "Te": 142}, "rms_displacement_along_one_axis_at_298_K_Å": {"Cu": 0.111, "Be": 0.108, "Ga": 0.097, "Te": 0.09}, "rms_displacement_along_one_axis_at_0_K_Å": {"Cu": 0.049, "Be": 0.072, "Ga": 0.043, "Te": 0.037}, "rms_displacement_by_axis_at_298_K_Å": {"Cu": {"c": 0.109, "perpendicular to c": 0.112}, "Be": {"c": 0.108, "perpendicular to c": 0.108}, "Ga": {"c": 0.095, "perpendicular to c": 0.098}, "Te": {"c": 0.09, "perpendicular to c": 0.09}}}, "structure": {"cell": {"a": 5.818, "c": 11.63}, "sites": [["Cu", "2a", 0, 0, 0], ["Be", "4d", 0, 0.5, 0.25], ["Ga", "2b", 0, 0, 0.5], ["Te", "8i", 0.2443, 0.2443, 0.1332]], "relaxed_in": "r²SCAN+rVV10", "starting_structure": "a calculated one, made by putting other elements into a structure from the Materials Project or the Crystallography Open Database and relaxing it with the learned potential PET-OMat"}, "ground_state": {"method": "r²SCAN+rVV10", "program": "dft", "energy_above_hull_meV_per_atom": 18, "magnetic_order": "none"}, "notes_on_the_results": {"notes": ["The zone's boundary is listed only where a wave doubles the cell. The softest mode there has 61% of its kinetic energy on Te, 21% on Cu and 18% on Ga, and moves the atoms mostly perpendicular to c. Cu moves furthest."]}, "run_times": {"this_property": ["r²SCAN+rVV10 single point, 11 runs (8 atoms, 128 k-points): 20 to 32 s each on 4 vCPUs (AMD EPYC), summing to 4.8 min.", "r²SCAN+rVV10 single point, 24 runs (16 atoms, 64 k-points): 16 to 26 s each on 16 vCPUs (AMD EPYC), summing to 8.0 min.", "r²SCAN DFPT permittivity and Born charges with their ground state (8 atoms, 75 k-points, 7×7×7 k-mesh for the density and further k-points of its own for the field's response): 2.4 min on 4 vCPUs (AMD EPYC).", "phonopy, phonon spectrum and thermal properties from given force constants (8 atoms): 3 s on 4 vCPUs (AMD EPYC).", "phonopy, phonon density of states from given force constants (8 atoms): 2 s on 4 vCPUs (AMD EPYC).", "phonopy, phonon dispersion from given force constants (8 atoms): 3 s on 4 vCPUs (AMD EPYC).", "Together these used 2.6 vCPU-hours."]}}